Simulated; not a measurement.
{"material": "amorphous Si₈₄Ba₁₆ oxide", "nominal_atomic_percent": {"Ba": 5.63, "O": 64.79, "Si": 29.58}, "how_its_cells_were_made": "The learned potential PET-MAD-S 1.6 cooled 6 melts of about 100 atoms (starting temperature 4100 to 4500 K) at 89 to 99 K/ps, with its pressure corrected to DFT's, to 45% of their starting temperature, and then to 300 K in a few ps. VASP, in r²SCAN+rVV10 without spin, then relaxed each glass's atoms and volume at 0 K. Springs kept the hot anions from pairing. So fast a quench leaves more disorder than a real glass has, and the composition may really crystallise or unmix.", "cells": 6, "density": {"method": "The volume that VASP's r²SCAN+rVV10 gave after the learned potential's quench.", "known_error": "It was 4% from the measured density (root mean square) in 45 oxide glasses and dense films.", "g_per_cm3": 2.9}, "thermal_conductivity": {"method": "Calculated by the harmonic theory of Allen and Feldman, in r²SCAN+rVV10 without spin, by our plane-wave PAW DFT code. That relaxed each cell's atoms again at its volume, to 0.003 eV/Å, and found its force constants by perturbation theory, at 500 eV and Γ. They were interpolated to 4×4×4 wavevectors, with the long-ranged forces of the Born charges. A mode's diffusivity sums its couplings to the others by the heat flux, and we gave that sum's delta function a Gaussian's standard deviation of 1.4 meV, which is four spacings of the lower half of the modes. The modes have Bose–Einstein statistics, and the structure is frozen at every temperature. Anharmonicity, the long free paths of sound waves, any electrons' heat and a film's interfaces are left out.", "known_error": "It usually reads low, and it failed its check on films. For about 55 bulk oxide glasses at room temperature, it gave a median 0.8 of the measured value, and 0.65 to 1.1 for eight in ten. About a quarter of those were measured as diffusivities, which we multiplied by our own heat capacities. For 19 oxide and nitride films the median was 0.8 too, but that range was 0.5 to 1.6, and it predicted the changes between one laboratory's films no better than assuming none. In–Zn and In–Ga–Zn oxides read 0.45 to 0.75, and no oxide of Hf or Zr could be checked. Other temperatures are nearly unchecked, and the cold values can be much lower still, as Si₃N₄'s was at 100 K.", "numerical_tests": "In tests on three to fourteen oxide cells each, other k-points, a higher cutoff or HSE06 moved the value at 300 K by under 2%. Twice the atoms moved Al₂O₃'s by 2%, and SiO₂'s by −1 ± 8%. VASP's force constants, with our own sum, agreed within 3% in two cells.", "cautions": ["Some of these results are doubtful; see the notes after them."], "at_300_k_w_per_m_k": 0.732, "its_standard_error_over_the_cells": 0.02, "by_cell_at_300_k_w_per_m_k": {"1": 0.691, "2": 0.812, "3": 0.714, "4": 0.763, "5": 0.745, "6": 0.669}, "thermal_diffusivity_at_300_k_mm2_per_s": 0.43, "by_temperature_w_per_m_k": {"100 K": 0.378, "150 K": 0.513, "200 K": 0.609, "250 K": 0.679, "300 K": 0.732, "400 K": 0.807, "500 K": 0.854, "600 K": 0.886}, "notes_on_the_results": {"cautions": ["In cell 5, some interpolated modes away from Γ are imaginary, and are left out."]}}, "minimum_thermal_conductivity": {"method": "Cahill and Pohl's formula, for comparison, with the speeds of sound from Voigt's averages of VASP's r²SCAN+rVV10 elastic constants. For those a learned potential proposed how the ions follow a strain.", "known_error": "For about 75 oxides and nitrides, the value at 300 K was a median 1.0 times the measured one, and 0.7 to 1.6 for eight in ten. Such cells' Young's moduli average about a fifth under the measured ones, so the speeds are probably a tenth low.", "longitudinal_and_transverse_speeds_km_per_s": [4.77, 2.79], "at_300_k_w_per_m_k": 0.86, "at_high_temperature_w_per_m_k": 0.94}, "thermodynamics": {"method": "Our harmonic sums over the same r²SCAN+rVV10 modes of our DFT code, at constant volume.", "known_error": "They weren't checked against measurements. They leave out anharmonicity, expansion, the glass transition and the configurational entropy.", "heat_capacity_j_per_g_k": {"100 K": 0.238, "150 K": 0.351, "200 K": 0.445, "250 K": 0.522, "300 K": 0.587, "400 K": 0.687, "500 K": 0.754, "600 K": 0.8}, "vibrational_entropy_at_300_k_j_per_k_and_mole_of_atoms": 16.5, "zero_point_energy_mev_per_atom": 97.3}, "vibrations": {"method": "Our sums over the same harmonic r²SCAN+rVV10 modes and Allen–Feldman diffusivities of our DFT code, with the cells pooled. A participation ratio is 1 where all atoms share a mode's energy equally.", "known_error": "They weren't checked against measurements. In four cells of various glasses, VASP's wavenumbers agreed within about 5 cm⁻¹ (root mean square). So small a cell describes the lowest band poorly, and overstates a localised mode's participation ratio.", "columns": ["per cent of the modes", "their mean diffusivity in mm²/s", "per cent of the conductivity at 300 K", "their mean participation ratio at Γ", "per cent of the infrared intensity at Γ, by the Born charges of every cell"], "by_wavenumber_per_cm": {"0 to 100": [9.8, 0.629, 22.8, 0.2, 0.6], "100 to 200": [12.6, 0.559, 25.1, 0.45, 1.3], "200 to 300": [11.3, 0.474, 17.7, 0.45, 1.6], "300 to 400": [12.6, 0.393, 14.8, 0.46, 3.9], "400 to 500": [12.2, 0.31, 9.8, 0.46, 11.0], "500 to 600": [4.6, 0.216, 2.2, 0.38, 2.5], "600 to 700": [4.6, 0.306, 2.4, 0.35, 2.9], "700 to 800": [6.7, 0.257, 2.4, 0.29, 5.5], "800 to 900": [4.2, 0.119, 0.6, 0.19, 3.3], "900 to 1000": [4.3, 0.074, 0.2, 0.09, 17.2], "1000 to 1100": [9.2, 0.185, 1.0, 0.21, 34.9], "1100 to 1200": [6.7, 0.253, 0.8, 0.2, 13.1], "1200 to 1300": [1.4, 0.188, 0.1, 0.08, 2.3]}}, "dielectric_response": {"method": "Perturbation theory in r²SCAN+rVV10 by our DFT code, on a shifted 2×2×2 mesh, with the ions' part from the harmonic modes at Γ. One soft mode can dominate that part in a cell, so these are medians over every cell.", "known_error": "These weren't themselves checked against measurements. In 356 oxide cells both constants were a median 2% above those of a method in VASP, whose static constant erred by about 25% against measured oxides. That one was 1.6 to 1.8 times too high for five of nine films with much La or Zr, and only 0.4 to 0.6 of the four highest measured constants, those of Nb₂O₅, SrTa₂O₆, LaLuO₃ and a bismuth borate.", "electronic_dielectric_constant": 2.37, "static_dielectric_constant": 5.97, "mean_born_charges_e": {"Ba": 2.56, "O": -1.68, "Si": 3.19}}, "run_times": ["r²SCAN+rVV10 relaxation, perturbation theory with a field and Allen–Feldman sums in our DFT code, 6 runs (99 to 102 atoms): 398 to 507 s each on 16 vCPUs (AMD EPYC)."]}